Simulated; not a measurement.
{"formula": "IrAs3", "space_group": "Im-3", "property": "effective masses", "method": {"name": "r²SCAN without spin–orbit coupling or phonons, as the bare bands' conductivity masses, averaged over each edge's carriers at 300 K", "program": "The DFT code and BoltzTraP2 26.3.1"}, "notes": ["The distance to the next band is the least at one k-point, among the states within 0.1 eV of the edge.", "A density-of-states mass gives the effective density of states at 300 K, and can lie under the conductivity mass where a band isn't parabolic.", "Spin–orbit coupling on its heavy atoms can change the masses markedly."], "caution": "Some of these results are doubtful; see the notes after them.", "values": {"electron_mass_mₑ": 0.58, "electron_density_of_states_mass_mₑ": 1.7, "effective_density_of_conduction_states_at_300_K_per_cm3": 5.7e+19, "conduction_bottom_at": "Γ", "distance_to_the_next_conduction_band_eV": 0.0, "hole_mass_mₑ": 0.069, "hole_density_of_states_mass_mₑ": 0.059, "effective_density_of_valence_states_at_300_K_per_cm3": 3.6e+17, "valence_top_at": "Γ", "distance_to_the_next_valence_band_eV": 1.36}, "structure": {"cell": {"a": 8.514}, "sites": [["Ir", "8c", 0.25, 0.25, 0.25], ["As", "24g", 0, 0.1451, 0.3479]], "relaxed_in": "r²SCAN", "starting_structure": "a measured one from the Crystallography Open Database"}, "ground_state": {"method": "r²SCAN", "program": "dft", "energy_above_hull_meV_per_atom": 0, "magnetic_order": "none"}, "notes_on_the_results": {"notes": ["Three bands meet at the conduction bottom.", "HSE06 puts the conduction bottom at P, so the electrons' masses may differ from these.", "The gap of these bands, 0.39 eV, is well under HSE06's with spin–orbit coupling, 0.78, so a light band's mass is probably too light.", "The remaining notes are on the crystal's structure and ground state.", "In r²SCAN, a gap as narrow as this crystal's is often half the real one, or less."], "on_the_method": {"known_error": "These bands' gap is far from HSE06's, which our tests don't cover, and a light band's mass can then be off by a factor of two or more."}}, "run_times": {"this_property": ["r²SCAN single point with band energies, 2 runs (16 atoms, 5×5×5 k-mesh): 12 s (bands at 1 k-point) and 16 s (bands at 18 k-points) on 4 vCPUs (AMD EPYC).", "r²SCAN single point with band energies, 5 runs (16 atoms, 5×5×5 k-mesh): from 11 s (bands at 102 k-points) to 27 s (bands at 320 k-points) on 16 vCPUs (AMD EPYC), summing to 1.7 min.", "BoltzTraP2, band interpolation and Boltzmann transport (16 atoms, 7 bands, 590 irreducible k-points): 11 s on 4 vCPUs (Intel Xeon).", "Together these used 30 vCPU-minutes."]}}